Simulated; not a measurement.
{"formula": "Ba5Ta4O15", "space_group": "P-3m1", "property": "Seebeck coefficient against doping and temperature", "of": {"carriers": "holes"}, "method": {"name": "Boltzmann equation at a constant relaxation time, on r²SCAN's bands with spin–orbit coupling", "program": "The DFT code and BoltzTraP2 26.3.1", "known_error": "In our only tests with gaps over 1 eV in r²SCAN, on three oxides and TiCoSb, whose gaps reach 2.2 eV, it fell short of all 14 measured coefficients, typically by a third. Our checks add no k-points between the lines that a note describes, so a value can occasionally be off by several times what they show, above all where many bands cross near an edge, as in a supercell."}, "notes": ["Each mass is that of one parabolic band with as many holes and the same conductivity or Seebeck coefficient.", "The values without an axis are for grains of all orientations side by side.", "While one sign of carrier conducts, the coefficient depends on how the relaxation time changes with energy, and not on its length. The second set of values has scattering in proportion to the density of states, which in doped crystals missed measurements by more, nearly always falling short, and sometimes had the wrong sign.", "Doping only moves the Fermi level in the static crystal's bands, which is crude at 10²¹ per cm³. Phonon drag and polarons are left out, and whether the crystal can be so doped or so heated isn't calculated.", "The remaining notes are on the crystal's structure and ground state.", "In a wide-gap oxide of Ti, V, Nb, Ta, Mo or W, the gap in r²SCAN is typically 0 to 15% below the measured edge of absorption, by our tests.", "With spin–orbit coupling a gap in r²SCAN is usually too narrow, so it needn't be nearer the real one than the gap without."], "caution": "Some of these results are doubtful; see the notes after them.", "values": {"net_doping_per_cm3": [1e+18, 1e+19, 1e+20, 1e+21], "seebeck_coefficient_microvolt_per_K": {"300 K": [648, 452, 267, 126], "600 K": [772, 574, 378, 193], "900 K": [826, 628, 430, 237]}, "seebeck_coefficient_with_scattering_by_density_of_states_microvolt_per_K": {"300 K": [535, 338, 153, 46], "600 K": [671, 473, 278, 111], "900 K": [746, 547, 350, 166]}, "seebeck_coefficient_by_axis_microvolt_per_K": {"a": {"300 K": [648, 452, 267, 126], "600 K": [772, 574, 378, 193], "900 K": [825, 627, 429, 236]}, "c": {"300 K": [648, 452, 273, null], "600 K": [null, null, null, null], "900 K": [null, null, null, null]}}, "conductivity_over_relaxation_time_1e18_per_ohm_m_s": {"300 K": [0.0084, 0.083, 0.78, 6.1], "600 K": [0.0054, 0.054, 0.53, 4.7], "900 K": [0.004, 0.04, 0.4, 3.7]}, "conductivity_over_relaxation_time_by_axis_1e18_per_ohm_m_s": {"a": {"300 K": [0.011, 0.11, 1.0, 8.0], "600 K": [0.0071, 0.071, 0.7, 6.2], "900 K": [0.0053, 0.053, 0.52, 4.8]}, "c": {"300 K": [0.0031, 0.031, 0.29, null], "600 K": [null, null, null, null], "900 K": [null, null, null, null]}}, "fermi_level_below_the_valence_band_top_eV": {"300 K": [-0.12, -0.06, 0.0, 0.08], "600 K": [-0.33, -0.21, -0.09, 0.04], "900 K": [-0.57, -0.39, -0.21, -0.02]}, "conductivity_mass_in_electron_masses": {"300 K": [3.4, 3.4, 3.6, 4.6], "600 K": [5.2, 5.2, 5.3, 6.0], "900 K": [7.0, 7.0, 7.1, 7.6]}, "seebeck_mass_in_electron_masses": {"300 K": [3.3, 3.4, 3.6, 4.8], "600 K": [4.3, 4.3, 4.4, 4.5], "900 K": [4.4, 4.4, 4.4, 4.4]}, "highest_power_factor_over_relaxation_time_1e10_W_per_m_K2_s": {"300 K": 9.8, "600 K": 18, "900 K": 21}, "doping_at_that_power_factor_per_cm3": {"300 K": 1e+21, "600 K": 1e+21, "900 K": 1e+21}, "seebeck_coefficient_at_that_power_factor_microvolt_per_K": {"300 K": 128, "600 K": 193, "900 K": 237}, "gap_of_these_bands_eV": 3.51}, "structure": {"cell": {"a": 5.8, "c": 11.85}, "sites": [["Ba", "1a", 0, 0, 0], ["Ba", "2d", "1/3", "2/3", 0.2114], ["Ba", "2d", "1/3", "2/3", 0.5681], ["Ta", "2c", 0, 0, 0.3137], ["Ta", "2d", "1/3", "2/3", 0.8962], ["O", "3e", 0.5, 0, 0], ["O", "6i", 0.1633, 0.8367, 0.3859], ["O", "6i", 0.1689, 0.8311, 0.8093]], "relaxed_in": "r²SCAN", "starting_structure": "a measured one from the Crystallography Open Database"}, "ground_state": {"method": "r²SCAN", "program": "dft", "energy_above_hull_meV_per_atom": 0, "magnetic_order": "none"}, "notes_on_the_results": {"notes": ["The bands have a gap of 3.51 eV, against a gap of 3.62 eV without spin–orbit coupling.", "Within 0.3 eV of their top, the valence bands have maxima at A (one valley), at A (one valley, 0.05 eV lower), at A (one valley, 0.09 eV lower), at Γ (one valley, 0.16 eV lower) and further off at other points. Valleys with a barrier of under 15 meV between them count as one. Where two bands cross, the interpolation can make the crossing look like a valley.", "The sums count the calculated bands' states within 1.2 eV of the band edges, with BoltzTraP2's limit on the Fermi function's argument (fd._FD_XMAX) set to 60. For the second set, our script finds the mean squared velocity at each energy in bins of 0.005 meV, on up to eight randomly shifted k-meshes.", "BoltzTraP2 interpolated the bands from 116 k-points that symmetry leaves distinct, and misses further points near the edges by about 2 meV. The crystal's lattice planes lie up to 11.9 Å apart, so each k-point near a band edge was put on a line of 16 across the zone, at right angles to those planes. As a check, the sums were repeated with lines of half as many, and with a Fourier series that is smoother from one line to the next, each time with other random shifts. That changes the given tables of Seebeck coefficients and conductivities by 3% or less, with a coefficient's size taken as at least 86 μV/K and at most 500. Any that it changes by over 5%, or doesn't give, is null, as is an axis's coefficient wherever its conductivity is. So is any mass or power factor that rests on one, or itself changes by over 10%, or whose best doping isn't settled.", "The highest power factor is sought among the dopings of 10¹⁷ to 10²¹ per cm³ that give the coefficient the carriers' own sign, and leave the Fermi level within 0.5 eV of the gap. At 600 and 900 K it is still rising at one of those limits."]}, "run_times": {"this_property": ["r²SCAN+SOC single point with band energies, 3 runs (24 atoms, 36 k-points): from 27 s (bands at 30 k-points) to 43 s (bands at 84 k-points) on 16 vCPUs, summing to 1.7 min.", "BoltzTraP2, band interpolation and Boltzmann transport, 3 runs (24 atoms, 20 bands): from 16 s to 20 s (both of those: 116 irreducible k-points) on 4 vCPUs (AMD EPYC), summing to 53 s.", "BoltzTraP2, band interpolation and search for valleys (24 atoms, 20 bands, 38 irreducible k-points): 3 s on 4 vCPUs (AMD EPYC).", "Together these used 30 vCPU-minutes."]}}